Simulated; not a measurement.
{"material": "amorphous Al₇₀Mg₂₀Ti₁₀ oxide", "family": "silicate glasses and oxynitrides", "design": {"base": "Al", "second": "Ti", "second_percent": 10, "third": "Mg", "third_percent": 20, "fourth": null, "fourth_percent": 0, "nitrogen": 0}, "nominal_atomic_percent": {"Al": 28.57, "Mg": 8.16, "O": 59.18, "Ti": 4.08}, "method": "One cell of this glass, which learned potentials quenched from the melt and DFT then relaxed. One cell's values scatter about the glass's. Springs kept the hot anions from pairing. So fast a quench leaves more disorder than a real glass has, and the composition may really crystallise or unmix. VASP then calculated the cells in r²SCAN+rVV10 at one k-point, without spin. A cell counts as relaxed if no force is over 0.15 eV/Å. A learned potential proposes how the ions follow a strain or a field, and directions in which it slides are pinned. That can leave one cell's modulus a fifth too high. The moduli are Voigt's averages, an upper bound. Neighbours are counted within 1.32 times the cation's usual distance to its three nearest anions, and their means are over the cations. The mean bond length averages each kind of bond's median. The formation energy is from the elements' crystals and molecules, whose runs had their own cutoff and k-meshes, with no correction. The electrons' responses are plain r²SCAN's. The spectrum is of independent electrons on a finer mesh, with the empty bands raised by HSE06's shift. Tauc's line is fitted where α is 30,000 to 200,000 per cm, and no gap is given where it ends well below the cells' lowest transitions. The index is at 633 nm, from ε∞ in a finite field, with that spectrum's dispersion.", "check_against_measurements": {"summary": "Against measurements on dense films and bulk glasses of oxides and oxynitrides, this method's mean error, and its root-mean-square error in a change, were: density 1% low and 5% (45 cases); Young's modulus 18% low and 21% (29 cases); index 1% high and 3% (34 cases); dielectric constant κ 3% low and 37% (76 cases); Tauc gap 13% low and 23% (31 cases, and 1 with no value). Over amorphous materials of all sorts, they were 1% high and 2% for 50 bond lengths, and 1% high and 13% for 53 coordination numbers. No formation energy or thermal conductivity was compared.", "properties": {"density": {"bar": "met", "least_change_taken_as_resolved": "12%"}, "Young's modulus": {"bar": "missed, with an error in a change of 21% (23% among films), against a bar of 11% and 64% for predicting no change", "least_change_taken_as_resolved": "26%"}, "refractive index": {"bar": "missed, with an error in a change of 4.1% among films, against a bar of 3.5% and 19% for predicting no change", "least_change_taken_as_resolved": "7%"}, "dielectric constant κ": {"bar": "missed, with an error in a change of 37% (45% among films), against a bar of 15% and 90% for predicting no change", "least_change_taken_as_resolved": "45%"}, "Tauc gap": {"bar": "missed, with an error in a change of 23%, against a bar of 9% and 39% for predicting no change", "least_change_taken_as_resolved": "26%"}, "mean bond length": {"bar": "missed, with an error in a change of 2.7% among films, against a bar of 2% and 22% for predicting no change", "least_change_taken_as_resolved": "4%"}, "mean coordination number": {"bar": "missed, with an error in a change of 13% (15% among films), against a bar of 10% and 69% for predicting no change", "least_change_taken_as_resolved": "17%"}}}, "atoms_in_the_cell": {"Al": 28, "Mg": 8, "O": 58, "Ti": 4}, "density_g_per_cm3": 3.144, "youngs_modulus_gpa": 147.897, "mean_coordination": 4.5, "mean_bond_length_angstrom": 1.856, "formation_energy_ev_per_atom": -3.181, "static_dielectric_constant": 8.827, "refractive_index": 1.738, "tauc_gap_ev": 4.643, "bulk_modulus_gpa": 117.526, "shear_modulus_gpa": 57.313, "electronic_dielectric_constant": 2.956, "hse06_gap_between_levels_at_gamma_ev": 4.668, "failures": [], "structure_from_the_learned_potential": {"cubic_cell_side_angstrom": 10.294, "positions_angstrom": {"Al": [[8.055, 3.096, 5.693], [3.69, 6.512, 8.836], [1.345, 10.057, 0.451], [3.167, 1.841, 6.551], [0.641, 3.254, 6.435], [3.37, 4.071, 0.887], [7.105, 5.441, 3.461], [3.213, 5.07, 6.493], [0.616, 5.215, 1.744], [9.974, 8.428, 5.871], [6.522, 7.968, 8.56], [5.845, 2.272, 7.395], [6.711, 0.782, 9.703], [6.281, 5.174, 7.595], [7.11, 7.522, 1.217], [6.049, 2.891, 2.474], [0.829, 0.3, 7.869], [3.999, 4.163, 4.108], [8.41, 0.072, 4.269], [0.708, 7.279, 9.961], [1.407, 2.814, 3.341], [2.445, 6.761, 3.764], [0.981, 2.987, 0.313], [7.876, 0.242, 7.071], [0.938, 6.249, 7.278], [4.98, 7.874, 3.15], [5.896, 4.865, 0.363], [8.905, 2.493, 8.558]], "Mg": [[4.92, 0.146, 1.91], [9.84, 5.334, 4.512], [2.94, 8.78, 6.29], [8.685, 9.294, 10.07], [3.599, 1.254, 9.555], [3.836, 8.038, 0.671], [8.767, 5.585, 9.689], [5.211, 0.257, 4.886]], "O": [[9.959, 6.464, 0.948], [5.202, 0.685, 0.094], [3.553, 3.355, 5.641], [4.218, 2.187, 7.937], [1.796, 1.117, 3.484], [1.43, 1.82, 7.014], [6.765, 5.833, 1.625], [3.457, 0.342, 5.83], [2.64, 6.824, 7.258], [0.619, 3.551, 4.732], [0.421, 1.296, 0.72], [5.669, 4.248, 3.601], [0.248, 3.451, 2.075], [4.53, 5.272, 7.643], [8.404, 8.613, 1.732], [7.143, 2.131, 8.635], [6.875, 6.798, 7.19], [5.549, 1.452, 3.232], [10.24, 6.382, 8.662], [9.68, 3.422, 9.804], [7.656, 7.468, 9.838], [7.633, 3.194, 1.765], [6.243, 0.843, 6.535], [4.897, 7.784, 9.122], [0.927, 6.085, 3.22], [10.271, 6.691, 5.891], [3.35, 5.68, 4.824], [9.258, 3.4, 7.033], [1.568, 4.598, 7.069], [6.094, 6.861, 4.132], [8.327, 8.924, 6.435], [8.959, 1.104, 3.007], [0.904, 9.205, 6.829], [3.605, 7.003, 2.485], [6.932, 4.877, 9.221], [8.088, 0.76, 0.434], [4.251, 5.443, 10.267], [7.137, 9.685, 8.628], [8.458, 1.322, 5.578], [9.388, 0.82, 8.096], [2.099, 8.305, 4.507], [2.042, 0.22, 9.112], [0.931, 8.906, 2.103], [8.627, 6.521, 3.402], [5.66, 8.421, 1.598], [8.134, 4.339, 4.502], [6.893, 9.462, 4.332], [6.569, 3.693, 6.608], [4.219, 9.426, 3.516], [0.211, 8.946, 9.883], [5.111, 8.51, 6.112], [2.991, 9.883, 1.301], [2.896, 3.745, 2.791], [9.636, 9.034, 4.239], [2.683, 2.609, 0.183], [1.699, 4.754, 0.501], [2.42, 7.289, 9.878], [5.104, 3.473, 1.1]], "Ti": [[9.703, 7.88, 2.695], [8.984, 1.976, 1.533], [6.646, 8.023, 5.558], [2.319, 9.721, 3.196]]}}, "structure_relaxed_by_dft": {"cubic_cell_side_angstrom": 10.3, "positions_angstrom": {"Al": [[8.048, 3.095, 5.692], [3.693, 6.516, 8.841], [1.349, 10.072, 0.45], [3.17, 1.848, 6.56], [0.631, 3.26, 6.433], [3.376, 4.076, 0.883], [7.102, 5.44, 3.462], [3.208, 5.079, 6.495], [0.61, 5.219, 1.736], [9.979, 8.434, 5.88], [6.53, 7.976, 8.571], [5.85, 2.275, 7.413], [6.72, 0.776, 9.713], [6.277, 5.18, 7.595], [7.128, 7.521, 1.236], [6.059, 2.888, 2.478], [0.832, 0.317, 7.866], [3.996, 4.159, 4.111], [8.413, 0.062, 4.27], [0.713, 7.287, 9.969], [1.401, 2.817, 3.338], [2.438, 6.762, 3.761], [0.989, 2.995, 0.304], [7.887, 0.242, 7.075], [0.934, 6.258, 7.279], [4.979, 7.871, 3.149], [5.898, 4.867, 0.359], [8.905, 2.501, 8.559]], "Mg": [[4.936, 0.142, 1.928], [9.837, 5.34, 4.504], [2.93, 8.789, 6.294], [8.694, 9.293, 10.086], [3.612, 1.251, 9.567], [3.85, 8.059, 0.656], [8.761, 5.625, 9.682], [5.215, 0.245, 4.907]], "O": [[9.962, 6.473, 0.943], [5.211, 0.668, 0.109], [3.555, 3.36, 5.65], [4.221, 2.18, 7.946], [1.801, 1.12, 3.482], [1.429, 1.83, 7.011], [6.776, 5.827, 1.621], [3.462, 0.339, 5.849], [2.637, 6.828, 7.259], [0.607, 3.558, 4.729], [0.429, 1.306, 0.73], [5.666, 4.252, 3.6], [0.243, 3.461, 2.073], [4.526, 5.278, 7.647], [8.423, 8.618, 1.74], [7.148, 2.134, 8.653], [6.879, 6.808, 7.201], [5.562, 1.451, 3.251], [10.246, 6.402, 8.664], [9.699, 3.423, 9.797], [7.663, 7.474, 9.856], [7.652, 3.184, 1.789], [6.251, 0.842, 6.553], [4.902, 7.789, 9.123], [0.912, 6.103, 3.211], [10.274, 6.695, 5.889], [3.341, 5.679, 4.821], [9.255, 3.397, 7.028], [1.56, 4.604, 7.067], [6.093, 6.865, 4.128], [8.335, 8.93, 6.439], [8.983, 1.066, 2.998], [0.901, 9.217, 6.835], [3.591, 7.025, 2.481], [6.931, 4.889, 9.222], [8.104, 0.755, 0.432], [4.255, 5.441, 10.269], [7.148, 9.689, 8.634], [8.455, 1.324, 5.567], [9.396, 0.829, 8.093], [2.1, 8.307, 4.51], [2.042, 0.228, 9.114], [0.933, 8.916, 2.109], [8.623, 6.528, 3.397], [5.673, 8.417, 1.603], [8.131, 4.346, 4.508], [6.895, 9.46, 4.343], [6.571, 3.695, 6.616], [4.23, 9.428, 3.527], [0.215, 8.954, 9.904], [5.108, 8.502, 6.108], [2.992, 9.889, 1.31], [2.893, 3.748, 2.791], [9.644, 9.033, 4.247], [2.692, 2.613, 0.175], [1.704, 4.763, 0.503], [2.427, 7.298, 9.882], [5.114, 3.474, 1.104]], "Ti": [[9.723, 7.884, 2.704], [8.996, 1.961, 1.536], [6.65, 8.022, 5.56], [2.326, 9.726, 3.201]]}}, "run_times": ["melt and quench on the learned potential PET-MAD-S 1.6 (with VASP's single points, to correct its pressure), 6 runs (98 atoms): 6,081 to 10,310 s each on 4 vCPUs (AMD EPYC).", "r²SCAN+rVV10 relaxation in VASP, 6 runs (98 atoms): 272 to 665 s each on 16 vCPUs (AMD EPYC).", "r²SCAN response to a field in VASP, 4 runs (98 atoms): 519 to 1,132 s each on 16 vCPUs (AMD EPYC, Intel Xeon).", "r²SCAN+rVV10 force constants in VASP, 4 runs (98 atoms): 461 to 886 s each on 16 vCPUs (AMD EPYC, Intel Xeon).", "r²SCAN+rVV10 elastic constants in VASP, 6 runs (98 atoms): 600 to 907 s each on 16 vCPUs (AMD EPYC, Intel Xeon).", "HSE06 levels in VASP, 4 runs (98 atoms): 106 to 138 s each on 16 vCPUs (AMD EPYC, Intel Xeon).", "r²SCAN optical spectrum in VASP, 4 runs (98 atoms): 257 to 513 s each on 16 vCPUs (AMD EPYC, Intel Xeon)."]}